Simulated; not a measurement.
{"formula": "La6IrSb2", "space_group": "P-62m", "property": "magnetic ground state among collinear orders", "method": {"name": "r²SCAN+rVV10", "program": "dft", "known_error": "On metals with no moment on V to Ni or in an f shell in our tests, it told rightly whether a magnet has a net moment or is an antiferromagnet in 4 of 7, gave moments to 7 of 18 that have no magnetic order, and made weak magnets' moments several times too large. Its competing phases and elements may have used any of our builds. Put on one zero, their energies agreed within 0.13 meV per atom in nine of ten, but about one magnetic run in fifty ended in another state."}, "notes": ["The moments are spins alone, and a site's is that within a sphere whose radius is about 0.4 of its atom's shortest bond.", "A label such as La1 counts that element's sites, in the structure's order.", "The values with spin–orbit coupling rest on a further run, with no atom moved and the spins started along c. All the others leave it out.", "r²SCAN+rVV10 can give a metal moments that are too large, or that the real one lacks, and can choose the wrong order."], "caution": "Some of these results are doubtful; see the notes after them.", "structure": {"cell": {"a": 8.723, "c": 4.234}, "sites": [["La", "3f", 0.4086, 0, 0], ["La", "3g", 0.7616, 0, 0.5], ["Ir", "1a", 0, 0, 0], ["Sb", "2d", "1/3", "2/3", 0.5]], "relaxed_in": "r²SCAN+rVV10", "starting_structure": "a calculated one from the Alexandria database"}, "values": {"magnetic_order": "ferromagnetic", "kind_of_order_is_decided_in_this_method": false, "net_moment_μB_per_formula_unit": 1.8, "magnetisation_T": 0.075, "site_moments_μB": {"La1": [0.3, -0.06], "La2": [0.13, 0.03]}, "spin_polarisation_at_fermi_level_percent": -31, "with_spin_orbit": {"sizes_of_spin_moments_μB": {"La": {"from": 0.02, "to": 0.28}}, "net_spin_moment_μB_per_formula_unit": 1.54}, "without_it_on_the_same_k_points": {"sizes_of_spin_moments_μB": {"La": {"from": 0.02, "to": 0.27}}, "net_spin_moment_μB_per_formula_unit": 1.49}}, "ground_state": {"method": "r²SCAN+rVV10", "program": "dft", "energy_above_hull_meV_per_atom": 53}, "notes_on_the_results": {"notes": ["By their coarse meshes of k-points, the list's energies can be several meV off.", "The polarisation is averaged over about 0.1 eV, and is negative since it favours the minority spin.", "The magnetic order is undecided, since the lowest states are too close to rank with confidence. One of them has opposed spins and no net moment, and the values are for another.", "This is the lowest state found from seven collinear starts. The list's distances and energies, per magnetic atom, are from rougher runs with fewer k-points, on the structure relaxed from parallel spins. With the two compared states relaxed and with the full k-points, the best other state lies 1.6 meV per magnetic atom higher. The list leaves out the state without moments, which lies at +58. The atoms that count as magnetic here are 1/3 of the La.", "In its magnetic order, a distortion strains the crystal by up to 0.6% and shifts atoms by up to 0.05 Å, which is averaged out in the structure that is given."]}}